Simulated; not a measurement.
{"formula": "BiHfGe2O8", "space_group": "I-4m2", "property": "orbital make-up of the electronic states", "method": {"name": "r²SCAN, with Löwdin's projections of the states", "program": "our DFT code", "known_error": "In our tests on 61 crystals, our DFT code and VASP agreed within 0.05 eV on a centre and 1 point on a share nine times in ten, but another choice of orbitals often changes a share by 10 to 60% of itself, and typically moves a centre by 0.1 eV, or by 0.3 for an early metal's d and 0.7 for a metal's p."}, "notes": ["Our DFT code projects the states on free atoms' orbitals, made orthogonal by Löwdin's method, and our own script averages over energy, so counts and shares are approximate.", "A shell's centre is the mean energy of the middle 80% of its filled states, over all its element's atoms, and its marks are the means around their 10% and 90% points. Its count includes its share of the bonds, so a formally empty shell has one too.", "What a shell has below the lowest energy that is counted, as in the 2s bands of N, O and F, is left out, so its count can be short.", "Energies are from the Fermi level, and states are counted down to −12 eV, or −17 for Bi 6s and Ge 4s. A shell may have gaps between its marks, so its centre is a mean and needn't be a level. Weight in a distant band can pull a mark far out, and the centre too.", "Densities of states are of both spins, and are converged to about 5%, except beside narrow peaks and in dips. Those at the Fermi level are averaged over about 0.1 eV, so beside a steep edge they take in its tail.", "The rest of the states lies in shells that aren't named, such as most elements' outer s, or in no orbital, as between the atoms. Most metals' empty p shells aren't projected on, so their neighbours' counts and shares take in part of that weight.", "These states are calculated without spin–orbit coupling, which would split Bi 6p and Hf 5d."], "caution": "The crystal's structure or ground state is in some doubt; see the notes after the results.", "structure": {"cell": {"a": 6.826, "c": 6.376}, "sites": [["Bi", "2a", 0, 0, 0], ["Hf", "2c", 0, 0.5, 0.25], ["Ge", "2b", 0, 0, 0.5], ["Ge", "2d", 0, 0.5, 0.75], ["O", "8i", 0.1931, 0, 0.6815], ["O", "8i", 0.3229, 0, 0.0519]], "relaxed_in": "r²SCAN", "starting_structure": "a calculated one from the Alexandria database"}, "values": {"filled_shells": {"Bi 6s": {"electrons_per_atom": 1.5, "centre_eV": -8.54, "lower_mark_eV": -10.8, "upper_mark_eV": -0.4}, "Bi 6p": {"electrons_per_atom": 1.1, "centre_eV": -5.07, "lower_mark_eV": -7.4, "upper_mark_eV": -2.8}, "Hf 5d": {"electrons_per_atom": 1.6, "centre_eV": -4.34, "lower_mark_eV": -6.7, "upper_mark_eV": -2.6}, "Ge 4s": {"electrons_per_atom": 0.5, "centre_eV": -7.96, "lower_mark_eV": -9.4, "upper_mark_eV": -5.6}, "Ge 4p": {"electrons_per_atom": 0.9, "centre_eV": -5.02, "lower_mark_eV": -6.5, "upper_mark_eV": -3.2}, "O 2p": {"electrons_per_atom": 5.0, "centre_eV": -3.49, "lower_mark_eV": -6.8, "upper_mark_eV": -1.8}}, "states_at_the_fermi_level_per_eV_per_atom": 0.19, "mean_states_per_eV_per_atom_in_ranges_from_the_fermi_level": {"−1.5 to 0 eV": 0.064, "−0.3 to 0 eV": 0.14, "0 to 0.3 eV": 0.17, "0 to 1.5 eV": 0.055}, "shares_at_the_fermi_level_percent": {"O 2p": 66, "Bi 6s": 27, "Ge 4p": 1, "Bi 6p": 1, "Hf 5d": 1, "Ge 4s": 1, "the rest": 4}, "states_at_the_fermi_level_per_eV_per_atom_of_its_element": {"Bi 6s": 0.62, "Bi 6p": 0.015, "Hf 5d": 0.015, "Ge 4s": 0.006, "Ge 4p": 0.011, "O 2p": 0.19}}, "ground_state": {"method": "r²SCAN", "program": "our DFT code", "energy_above_hull_meV_per_atom": 96, "magnetic_order": "none"}, "notes_on_the_results": {"notes": ["Within 1.5 eV of the Fermi level the density of states, per eV and atom and averaged over about 0.1 eV, is highest (0.29) at the lower end of that range. Within 1.5 eV of the Fermi level it is lowest (0.000) at the upper end of that range.", "The remaining notes are on the crystal's structure and ground state.", "The ground state's Fermi level lies about 0.7 eV below a gap of about 3.2 eV, with 1 hole between them for every 12 atoms.", "By the formula's charges, its Bi has a partly filled s shell, so in the real crystal those ions may split into two valences and open a gap. In our tests BaBiO₃, SrBiO₃ and BiO₂ were metals with one Bi site, but had gaps in lower forms with two."]}, "run_times": {"this_property": ["Our DFT code, r²SCAN single point with density of states (12 atoms, 8×8×8 k-mesh, 14×14×14 k-mesh for the density of states): 31 s on 16 vCPUs (AMD EPYC)."]}}